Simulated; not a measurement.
{"formula": "KGeON", "space_group": "Pca2_1", "property": "elastic stiffness", "method": {"name": "r²SCAN, from the stresses under strains of about 1% with the atoms relaxed, at 0 K", "program": "dft", "known_error": "In our tests of r²SCAN on semiconductors and insulators without moments, the bulk modulus was typically 6% from the measured one (167 crystals), and the shear modulus 4%, mostly too high (57)."}, "notes": ["The constants are the independent ones, in Voigt's notation, with x along a and y in the plane of a and b.", "The first three moduli are a polycrystal's, as Hill's means of Reuss's and Voigt's bounds, and they give the sound speeds and the Debye temperature. The hydrostatic bulk modulus is a single crystal's, in the limit of zero pressure. The minimum conductivity is Cahill's estimate of what vibrations alone would carry in the same solid fully disordered, at high temperature, and isn't the crystal's.", "An elastically stable crystal can still have unstable vibrations.", "The remaining notes are on the crystal's structure and ground state.", "The gap in r²SCAN is typically 20 to 30% too narrow, by our tests."], "values": {"bulk_modulus_GPa": 82.4, "shear_modulus_GPa": 38.3, "young_modulus_GPa": 99.6, "poisson_ratio": 0.3, "elastically_stable": true, "elastic_constants_GPa": {"C11": 151, "C12": 56.4, "C13": 37.9, "C22": 116, "C23": 45.8, "C33": 206, "C44": 26.7, "C55": 61.0, "C66": 18.1}, "density_g_per_cm3": 3.88, "hydrostatic_bulk_modulus_GPa": 81.2, "bulk_modulus_bounds_GPa": [81.2, 83.7], "shear_modulus_bounds_GPa": [33.3, 43.4], "universal_anisotropy_index": 1.5, "bulk_over_shear_modulus": 2.15, "young_moduli_along_x_y_z_GPa": [122, 89.8, 186], "linear_compressibilities_along_x_y_z_per_TPa": [3.79, 5.63, 2.9], "longitudinal_sound_speed_km_per_s": 5.87, "transverse_sound_speed_km_per_s": 3.14, "mean_sound_speed_km_per_s": 3.51, "debye_temperature_K": 422, "minimum_lattice_thermal_conductivity_W_per_m_K": 1.1}, "structure": {"cell": {"a": 5.744, "b": 8.073, "c": 5.23}, "sites": [["K", "4a", 0.0461, 0.1372, 0], ["Ge", "4a", 0.091, 0.5949, 0.0302], ["O", "4a", 0.0295, 0.8044, 0.9964], ["N", "4a", 0.127, 0.5413, 0.3748]], "relaxed_in": "r²SCAN", "starting_structure": "a calculated one from the Materials Project"}, "ground_state": {"method": "r²SCAN", "program": "dft", "energy_above_hull_meV_per_atom": 0, "magnetic_order": "none"}, "run_times": {"this_property": ["r²SCAN relaxation in a fixed cell for the elastic constants, 7 runs (16 atoms, 90 k-points): from 37 s (2 steps) to 99 s (5 steps) on 4 vCPUs, summing to 7.6 min."]}}